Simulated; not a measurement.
{"formula": "Cu(C4H4N2)(SCN)", "space_group": "P2_1", "property": "point defect", "of": {"defect": "S vacancy"}, "method": {"name": "r²SCAN+rVV10 supercell at one k-point, searched from several starting structures in PBEsol, corrected for its size, and set against HSE06's band edges", "program": "VASP 6.6.1, with our DFT code for the band edges and the permittivity, and pydefect 0.10.1 for the correction", "known_error": "Seven anion vacancies' levels were 0.6 eV from measured ones on average; formation energies were 0.5 eV off for Schottky and Frenkel pairs, nearly all in halides, and a like calculation of neutral oxygen vacancies was 0.8 eV off."}, "notes": ["Charges from +2 to −2 were calculated, in a supercell of 84 atoms whose images lie 9.5 Å apart. There, at one mean-value k-point, away from Γ, VASP relaxed seven defect structures with PBEsol, and then, with r²SCAN+rVV10, the best at each charge that the defect held. A relaxation stops, often at its first step in the second functional, once it is predicted to gain under 4 meV more in the first or 8 meV in the second, and that gain is counted. One that runs out of steps may have up to 50 meV left. The size correction (after Kumagai and Oba) uses a static permittivity of 4.2 to 5.2 by axis.", "The remaining notes are on the crystal's structure and ground state.", "r²SCAN+rVV10 puts Cu's and Ag's filled d levels too high, so such a compound's gap is typically 0.6 to 1.1 eV too narrow, and can close."], "caution": "Some of these results are doubtful; see the notes after them.", "structure": {"cell": {"a": 3.695, "b": 10.457, "c": 8.198, "beta": 98.17}, "sites": [["Cu", "2a", 0.2016, 0, 0.0967], ["C", "2a", 0.1078, 0.8489, 0.5483], ["C", "2a", 0.194, 0.7192, 0.5462], ["C", "2a", 0.2881, 0.2895, 0.0848], ["C", "2a", 0.3052, 0.6728, 0.404], ["C", "2a", 0.3201, 0.7581, 0.2753], ["N", "2a", 0.1264, 0.928, 0.4229], ["N", "2a", 0.2335, 0.8818, 0.2854], ["N", "2a", 0.2443, 0.1789, 0.097], ["H", "2a", 0.019, 0.893, 0.6557], ["H", "2a", 0.1707, 0.6583, 0.6508], ["H", "2a", 0.3812, 0.5738, 0.3914], ["H", "2a", 0.403, 0.7285, 0.1595], ["S", "2a", 0.3452, 0.4447, 0.0697]], "relaxed_in": "r²SCAN+rVV10", "starting_structure": "a measured one from the Crystallography Open Database"}, "values": {"stable_charges": null, "transition_levels": null, "formation_energy_with_fermi_level_at_valence_band_top_eV": null, "formation_energy_with_fermi_level_in_mid_gap_eV": null}, "ground_state": {"method": "r²SCAN+rVV10", "program": "our DFT code", "energy_above_hull_meV_per_atom": 309, "magnetic_order": "none"}, "notes_on_the_results": {"notes": ["The band edges are HSE06's, by our DFT code, 2.5 eV apart. Aligned by the mean electrostatic potential, HSE06's valence-band top lies 0.59 eV below r²SCAN+rVV10's, and its conduction-band bottom 0.42 eV above r²SCAN+rVV10's, whose gap is 1.49 eV with the supercell's settings. Unless it is said below, a deep level stays put while those edges move, so its depth changes by that edge's shift.", "The defect's levels aren't settled, since at a charge of +2 and −2 the whole cell rearranged. Started from the same rearrangement, the perfect supercell gains nothing that matters in PBEsol, so the rearrangement is the defect's own, and reaches too far for this cell.", "The study goes on without counting those runs of the defect, so none of the numbers below is settled. That leaves no calculated state at a charge of +2 and −2, though one there may be stable. It may lie far lower, so any formation energy below may be far too high, and any charge beyond those that were calculated is a guess. The states that are counted give no level in the gap.", "At a charge of 0, its nearest C (at first 1.64 Å away) moves by under 0.05 Å on average.", "Formation energy, not settled: 0.57 eV with the Fermi level in mid-gap (0.57 eV at the valence-band top and 0.57 eV at the conduction-band bottom), with a chemical potential, counted from the element at 0 K, of −0.41 eV for S, in equilibrium with elemental C, solid C₃H₆N₆, solid CuS from our own calculations and solid Cu₃S₂ (structure by analogy). By these energies the crystal can't form from H₂ and N₂ at 1000 K and 1 bar (−0.71 eV for H and −1.03 eV for N), so, of the growths that its competing phases allow, the one that needs the least of those gases is taken, whether or not it is the best. Under the conditions that favour it least, it costs 0.07 eV more. These energies put the crystal 309 meV per atom above its competing phases of other formulas, so it is taken as level with them, which narrows the chemical potentials' range or fixes them.", "At a charge of +2 and −2 at least one starting structure didn't settle, or rearranged the whole cell, and is left out.", "These further numbers aren't settled. A state at a charge of −2 isn't counted, since the whole cell rearranged. If it is counted, then by r²SCAN+rVV10's own states, at 0 and −2, the uncounted state at a charge of −2 misses being stable by 0.64 eV. A carrier in a wide orbital is counted from its band edge there, and moves with it from r²SCAN to HSE06. The energy of so spread an electron depends on the cell. At its one k-point, the perfect crystal's lowest empty level lies 0.01 eV above the conduction-band bottom.", "The remaining notes are on the crystal's structure and ground state.", "Its volume ends 7% smaller than in the measured structure from which it began. The calculation leaves out thermal and zero-point expansion."]}, "run_times": {"this_property": ["Our DFT code, r²SCAN single point (28 atoms, 36 k-points): 20 s on 4 vCPUs (AMD EPYC).", "Our DFT code, r²SCAN single point (28 atoms, 120 k-points): 16 s on 16 vCPUs (AMD EPYC).", "Our DFT code, r²SCAN single point with band energies, 2 runs (28 atoms, 36 k-points): 10 s (bands at 24 k-points) and 17 s (bands at 98 k-points) on 16 vCPUs (AMD EPYC).", "Our DFT code, r²SCAN single point with band energies (28 atoms, 36 k-points, bands at 10 k-points): 22 s on 4 vCPUs (AMD EPYC).", "Our DFT code, HSE06 single point with band energies (28 atoms, 56 k-points, bands at 3 k-points): 4.8 min on 16 vCPUs (AMD EPYC).", "Our DFT code, r²SCAN single point with band energies (28 atoms, 72 k-points, bands at 4 k-points): 9 s on 16 vCPUs (AMD EPYC).", "Our DFT code, r²SCAN DFPT Γ-point phonons, permittivity and Born charges with their ground state (28 atoms, 72 k-points, further k-points of its own for the field's response): 1.8 min on 16 vCPUs (AMD EPYC).", "pydefect, finite-size charge corrections, 8 runs: 2 to 3 s each on 4 vCPUs (AMD EPYC), summing to 20 s.", "Its runs, timed or not, include those on the perfect crystal, and any on an element, but not those behind its hull of competing phases."]}}